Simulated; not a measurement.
{"formula": "MnNi2Al4", "space_group": "R-3m", "property": "phonon-limited electrical resistivity", "method": {"name": "An attempt at harmonic phonons and their coupling to each spin's electrons by linear response in PBEsol, without spin–orbit coupling, and then at the Boltzmann equation with the spins held as they came out, whose result our own script scales to the converged plasma energies", "program": "dft"}, "notes": ["Magnons and disorder of the spins are left out. They add to the resistivity and mix the two spins' currents, the more so the nearer the ordering temperature is, which isn't calculated here.", "These numbers are for spins that are held in order, which can itself make directions differ. If the real crystal orders only below 300 K, or not at all, then at 300 K its current isn't polarised, and any disordered moments may scatter more than the phonons do.", "It's in PBEsol since we don't run r²SCAN's linear response on magnets.", "The remaining notes are on the crystal's structure and ground state.", "r²SCAN can give a metal moments that are too large, or that the real one lacks, and can choose the wrong order."], "caution": "Some of these results are doubtful; see the notes after them.", "values": {"resistivity_300K_microohm_cm": null}, "structure": {"cell": {"a": 4.09, "c": 19.628}, "sites": [["Mn", "3a", 0, 0, 0], ["Ni", "6c", 0, 0, 0.2554], ["Al", "6c", 0, 0, 0.1312], ["Al", "6c", 0, 0, 0.3867]], "relaxed_in": "r²SCAN", "starting_structure": "a calculated one from the Alexandria database"}, "ground_state": {"method": "r²SCAN", "program": "dft", "energy_above_hull_meV_per_atom": 19, "magnetic_order": "antiferromagnetic"}, "notes_on_the_results": {"notes": ["No value is given. PBEsol loses or turns 43% of its moments, so the response would be of another state than the ground state's. Either state may be the real one.", "Its Fermi surface has features that are too fine for the mesh. There were 2 runs, in which the phonons' mesh, the k-points and the Fermi surface's mesh stood for supercells of the following widths. At 16, 32 and 96 Å, the Fermi surface wasn't well resolved. At 16, 32 and 128 Å, the same happened. No larger mesh was tried, by our limits on a calculation's memory and time. Its Fermi surface has features that are too fine for the mesh. The run's numbers follow all the same. They may be far off.", "The DFT code relaxed the crystal again in PBEsol, starting from the ground state's magnetic order, where its volume is 2.9% smaller. The moments within its atoms' spheres are 47% below the ground state's. Linear response gave its harmonic phonons and their coupling to each spin's electrons, on a mesh that stands for a supercell 16 Å wide.", "With the spins held as they came out, the Boltzmann equation gives a perfect crystal 82.8 μΩ cm from phonons at 300 K, as the inverse of its mean conductivity. It is 60.4 in the plane of a and b, and 319 along c. The mean free path, weighted by the current, comes out at 4.63 nm, far over the 0.700 that λ_tr and the carriers' speeds give, so it isn't among the values. A few carriers with next to nowhere to scatter to probably swamp its mean, and may make the resistivity too low. The main carriers' path is so short that a real crystal's resistivity would begin to saturate.", "Carriers, in PBEsol: those of each spin have a plasma energy of 1.97 eV and 0.60 states per eV per atom, with λ = 1.93 and λ_tr = 1.12. λ_tr counts each collision by how much it turns the current.", "The two spins conduct alike along every direction, so the current isn't polarised.", "By Drude's formula, the resistivity is scaled from the plasma energies on the Fermi surface's mesh to the converged ones. On half as many points along each axis of that mesh, it differs by up to 2%. For a spin that carries much of the current, the density of states on the mesh for the Fermi surface is 24% above the converged one, so λ is probably about as much too high. These numbers are from the run at 16, 32 and 128 Å. At q = (0, 0, 0.75) and q = (0, 0.5, 0.25) in the reciprocal axes of the cell that is given, where a distortion would double the magnetic cell, the phonons are merely interpolated, so an instability there could be missed."], "on_the_method": {"known_error": "It leaves out magnons and disorder of the spins, and in our tests it gave 0.24 to 0.79 times the measured resistivities of seven magnets that are ordered at 300 K, and Fe's current a polarisation of 21%, against 77% measured in a film (arXiv:2412.20531). Those runs had passed the checks that this one failed."}}, "run_times": {"this_property": ["PBEsol single point, 2 runs (14 atoms, spin-polarised): 5 s (64 k-points) and 9 s (432 k-points) on 4 vCPUs (AMD EPYC).", "PBEsol relaxation (14 atoms, 256 k-points, spin-polarised, 6 steps): 11 s on 16 vCPUs (Intel Xeon).", "PBEsol DFPT electron–phonon coupling with its ground state and Boltzmann resistivity, 2 runs (14 atoms, 128 k-points, 16-point q-mesh, spin-polarised): 72 min (3,456-point fine k- and q-mesh) and 87 min (8,192-point fine k- and q-mesh) on 60 vCPUs (Intel Xeon).", "Together these used 159 vCPU-hours."]}}